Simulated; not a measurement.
{"material": "amorphous Mg₀.₇Y₀.₃O₁.₁₅ on 4H-SiC", "family": "amorphous insulators on GaN and silicon carbide", "design": {"channel": "4H-SiC", "host": "Mg", "guest": "Y", "share": 0.3, "nitrogen": 0}, "what": "one periodic stack of amorphous Mg₀.₇Y₀.₃O₁.₁₅ and 4H-SiC(0001), with two interfaces", "formula": "Mg37Y16C120H24O73Si120", "method": "Quenched from the melt with the learned potential PET-MAD, and partly relaxed in r²SCAN with the channel's inner planes held. The barriers use this stack's line-up, HSE06 edges for the channel, and dielectric-dependent PBE0 edges for the vibrating glass. The channel is two mirrored halves, whose backs are capped with hydrogen and face each other across a gap.", "check_against_measurements": {"summary": "Barriers for holes were compared with 18 photoemission values from three groups, mostly of simple oxides on GaN. A change of insulator within one group's values was 0.63 eV off, against 1.03 eV for predicting no change, but among the metal oxides alone it was hardly better than predicting no change. Barriers for electrons failed the same check (1.6 eV off, no better than no change), and oxynitrides, the interface's own dipole and the other properties are unchecked.", "properties": {"barrier for holes": {"bar": "missed, with an error in a change of 0.63 eV, where 0.5 was allowed and predicting no change gives 1.03", "least_change_taken_as_resolved": "0.65 eV"}}, "failed": {"barrier for electrons": "an error in a change of 1.63 eV, against a bar of 0.50 and 1.60 for predicting no change"}}, "known_limit": "Against 12 measured cases on GaN and SiC, ten of this method's conduction edges were within about 0.8 eV, as often high as low. MgO's was about 3 eV too low, and that of an oxide of Al and Ti 1.5 eV too high. So a change in the barrier for electrons between insulators was no better than predicting none.", "caveats": ["By our own rule, a cell is partly crystallised if its cations' strongest Bragg peak is over half a perfect crystal's. Glassy ones have 0.15 to 0.4 of it, and some lie between.", "The hybrid's gaps of these glasses can miss those of real films by about 2 eV either way. Silica's is 9.9 eV against a measured 8.9 (Afanas'ev and Stesmans, 2000), and MgO's barriers on GaN are 2.3 eV for holes and 0.1 for electrons, against a measured 1.2 and 2.8 (Supardan and colleagues, 2019)."], "why_null": "On GaN, this method put the conduction edge about 3 eV too low for MgO, and 1.5 eV too high for an oxide of Al and Ti, so it gives no barrier for electrons for insulators like those.", "quench_ps": 13.8, "partly_crystallised": false, "strongest_bragg_peak_of_the_cations": 0.353, "barriers_ev": {"electrons": null, "holes": 2.738}, "r2scan_gap_at_one_k_point_ev": 2.361, "largest_force_left_ev_angstrom": 0.119, "structure_from_learned_potential": {"lattice_angstrom": [[9.228, 5.328, 0.0], [-9.228, 5.328, 0.0], [0.0, 0.0, 45.876]], "sites_fractional": [["Si", 0.0102, 0.512, 0.5959], ["Si", 0.1689, 0.8403, 0.5968], ["Si", 0.003, 0.0039, 0.5997], ["Si", 0.1654, 0.338, 0.5982], ["Si", 0.3384, 0.6707, 0.5972], ["Si", 0.3366, 0.1726, 0.5979], ["Si", 0.5044, 0.5025, 0.5978], ["Si", 0.6692, 0.8344, 0.5979], ["Si", 0.5008, 0.0003, 0.5955], ["Si", 0.6717, 0.3335, 0.5968], ["Si", 0.8339, 0.6686, 0.5965], ["Si", 0.8323, 0.1644, 0.5969], ["C", 0.1741, 0.6757, 0.5831], ["C", 0.3349, 0.0049, 0.5835], ["C", 0.1679, 0.1708, 0.5847], ["C", 0.3355, 0.5018, 0.5844], ["C", 0.5032, 0.8349, 0.5832], ["C", 0.505, 0.336, 0.5841], ["C", 0.6677, 0.6678, 0.5835], ["C", 0.8367, 0.0011, 0.5843], ["C", 0.668, 0.1668, 0.5831], ["C", 0.8369, 0.5024, 0.5835], ["C", 0.0013, 0.8371, 0.5841], ["C", 0.9996, 0.3366, 0.584], ["Si", 0.1681, 0.6685, 0.5421], ["Si", 0.3332, 0.0008, 0.5423], ["Si", 0.1665, 0.1673, 0.5431], ["Si", 0.3338, 0.5001, 0.5428], ["Si", 0.5005, 0.8332, 0.5423], ["Si", 0.5007, 0.3338, 0.5426], ["Si", 0.6664, 0.6667, 0.5425], ["Si", 0.8342, 0.0001, 0.5428], ["Si", 0.6669, 0.1667, 0.5421], ["Si", 0.8336, 0.5001, 0.5423], ["Si", 0.0001, 0.8344, 0.5427], ["Si", 0.9999, 0.3335, 0.5426], ["C", 0.1667, 0.5, 0.5289], ["C", 0.3333, 0.8333, 0.5289], ["C", 0.1667, 1.0, 0.5289], ["C", 0.3333, 0.3333, 0.5289], ["C", 0.5, 0.6667, 0.5289], ["C", 0.5, 0.1667, 0.5289], ["C", 0.6667, 0.5, 0.5289], ["C", 0.8333, 0.8333, 0.5289], ["C", 0.6667, 1.0, 0.5289], ["C", 0.8333, 0.3333, 0.5289], ["C", 0.0, 0.6667, 0.5289], ["C", 0.0, 0.1667, 0.5289], ["Si", 0.1667, 0.5, 0.4876], ["Si", 0.3333, 0.8333, 0.4876], ["Si", 0.1667, 1.0, 0.4876], ["Si", 0.3333, 0.3333, 0.4876], ["Si", 0.5, 0.6667, 0.4876], ["Si", 0.5, 0.1667, 0.4876], ["Si", 0.6667, 0.5, 0.4876], ["Si", 0.8333, 0.8333, 0.4876], ["Si", 0.6667, 1.0, 0.4876], ["Si", 0.8333, 0.3333, 0.4876], ["Si", 0.0, 0.6667, 0.4876], ["Si", 0.0, 0.1667, 0.4876], ["C", 0.1667, 0.6667, 0.4738], ["C", 0.3333, 0.0, 0.4738], ["C", 0.1667, 0.1667, 0.4738], ["C", 0.3333, 0.5, 0.4738], ["C", 0.5, 0.8333, 0.4738], ["C", 0.5, 0.3333, 0.4738], ["C", 0.6667, 0.6667, 0.4738], ["C", 0.8333, 0.0, 0.4738], ["C", 0.6667, 0.1667, 0.4738], ["C", 0.8333, 0.5, 0.4738], ["C", 0.0, 0.8333, 0.4738], ["C", 0.0, 0.3333, 0.4738], ["Si", 0.1667, 0.6667, 0.4327], ["Si", 0.3333, 0.0, 0.4327], ["Si", 0.1667, 0.1667, 0.4327], ["Si", 0.3333, 0.5, 0.4327], ["Si", 0.5, 0.8333, 0.4327], ["Si", 0.5, 0.3333, 0.4327], ["Si", 0.6667, 0.6667, 0.4327], ["Si", 0.8333, 0.0, 0.4327], ["Si", 0.6667, 0.1667, 0.4327], ["Si", 0.8333, 0.5, 0.4327], ["Si", 0.0, 0.8333, 0.4327], ["Si", 0.0, 0.3333, 0.4327], ["C", 1.0, 0.5, 0.4191], ["C", 0.1667, 0.8333, 0.4191], ["C", 0.0, 0.0, 0.4191], ["C", 0.1667, 0.3333, 0.4191], ["C", 0.3333, 0.6667, 0.4191], ["C", 0.3333, 0.1667, 0.4191], ["C", 0.5, 0.5, 0.4191], ["C", 0.6667, 0.8333, 0.4191], ["C", 0.5, 1.0, 0.4191], ["C", 0.6667, 0.3333, 0.4191], ["C", 0.8333, 0.6667, 0.4191], ["C", 0.8333, 0.1667, 0.4191], ["Si", 1.0, 0.5, 0.3778], ["Si", 0.1667, 0.8333, 0.3778], ["Si", 0.0, 0.0, 0.3778], ["Si", 0.1667, 0.3333, 0.3778], ["Si", 0.3333, 0.6667, 0.3778], ["Si", 0.3333, 0.1667, 0.3778], ["Si", 0.5, 0.5, 0.3778], ["Si", 0.6667, 0.8333, 0.3778], ["Si", 0.5, 1.0, 0.3778], ["Si", 0.6667, 0.3333, 0.3778], ["Si", 0.8333, 0.6667, 0.3778], ["Si", 0.8333, 0.1667, 0.3778], ["C", 0.1667, 0.6667, 0.3641], ["C", 0.3333, 0.0, 0.3641], ["C", 0.1667, 0.1667, 0.3641], ["C", 0.3333, 0.5, 0.3641], ["C", 0.5, 0.8333, 0.3641], ["C", 0.5, 0.3333, 0.3641], ["C", 0.6667, 0.6667, 0.3641], ["C", 0.8333, 0.0, 0.3641], ["C", 0.6667, 0.1667, 0.3641], ["C", 0.8333, 0.5, 0.3641], ["C", 0.0, 0.8333, 0.3641], ["C", 0.0, 0.3333, 0.3641], ["H", 0.1667, 0.6667, 0.3407], ["H", 0.3333, 0.0, 0.3407], ["H", 0.1667, 0.1667, 0.3407], ["H", 0.3333, 0.5, 0.3407], ["H", 0.5, 0.8333, 0.3407], ["H", 0.5, 0.3333, 0.3407], ["H", 0.6667, 0.6667, 0.3407], ["H", 0.8333, 0.0, 0.3407], ["H", 0.6667, 0.1667, 0.3407], ["H", 0.8333, 0.5, 0.3407], ["H", 0.0, 0.8333, 0.3407], ["H", 0.0, 0.3333, 0.3407], ["Si", 0.9988, 0.503, 0.9995], ["Si", 0.1655, 0.8365, 0.9994], ["Si", 0.9988, 0.0038, 0.9993], ["Si", 0.1663, 0.336, 0.0004], ["Si", 0.3321, 0.6693, 0.9997], ["Si", 0.3305, 0.1674, 0.0007], ["Si", 0.4998, 0.5055, 0.0003], ["Si", 0.6658, 0.8373, 0.9992], ["Si", 0.4967, 0.0007, 0.0005], ["Si", 0.6674, 0.3375, 0.0005], ["Si", 0.8322, 0.6708, 0.9988], ["Si", 0.8327, 0.1694, 0.0002], ["C", 0.1653, 0.6692, 0.0132], ["C", 0.3313, 0.0012, 0.014], ["C", 0.1649, 0.1686, 0.0139], ["C", 0.3324, 0.503, 0.0138], ["C", 0.499, 0.8351, 0.0136], ["C", 0.4992, 0.3362, 0.0134], ["C", 0.6672, 0.6711, 0.0133], ["C", 0.8324, 0.0027, 0.0134], ["C", 0.6653, 0.1686, 0.0135], ["C", 0.8334, 0.5044, 0.0132], ["C", 0.9988, 0.8363, 0.0129], ["C", 0.9989, 0.3363, 0.0135], ["Si", 0.1664, 0.6671, 0.0546], ["Si", 0.3328, 0.9999, 0.055], ["Si", 0.1661, 0.1667, 0.055], ["Si", 0.3332, 0.5006, 0.0549], ["Si", 0.4999, 0.8334, 0.0548], ["Si", 0.4999, 0.3339, 0.0549], ["Si", 0.667, 0.6677, 0.0547], ["Si", 0.8332, 0.0003, 0.0547], ["Si", 0.6664, 0.1669, 0.0549], ["Si", 0.8336, 0.5011, 0.0547], ["Si", 0.9997, 0.8338, 0.0545], ["Si", 0.9998, 0.3339, 0.0548], ["C", 0.1667, 0.5, 0.0685], ["C", 0.3333, 0.8333, 0.0685], ["C", 0.1667, 1.0, 0.0685], ["C", 0.3333, 0.3333, 0.0685], ["C", 0.5, 0.6667, 0.0685], ["C", 0.5, 0.1667, 0.0685], ["C", 0.6667, 0.5, 0.0685], ["C", 0.8333, 0.8333, 0.0685], ["C", 0.6667, 1.0, 0.0685], ["C", 0.8333, 0.3333, 0.0685], ["C", 0.0, 0.6667, 0.0685], ["C", 0.0, 0.1667, 0.0685], ["Si", 0.1667, 0.5, 0.1098], ["Si", 0.3333, 0.8333, 0.1098], ["Si", 0.1667, 1.0, 0.1098], ["Si", 0.3333, 0.3333, 0.1098], ["Si", 0.5, 0.6667, 0.1098], ["Si", 0.5, 0.1667, 0.1098], ["Si", 0.6667, 0.5, 0.1098], ["Si", 0.8333, 0.8333, 0.1098], ["Si", 0.6667, 1.0, 0.1098], ["Si", 0.8333, 0.3333, 0.1098], ["Si", 0.0, 0.6667, 0.1098], ["Si", 0.0, 0.1667, 0.1098], ["C", 0.1667, 0.6667, 0.1235], ["C", 0.3333, 0.0, 0.1235], ["C", 0.1667, 0.1667, 0.1235], ["C", 0.3333, 0.5, 0.1235], ["C", 0.5, 0.8333, 0.1235], ["C", 0.5, 0.3333, 0.1235], ["C", 0.6667, 0.6667, 0.1235], ["C", 0.8333, 0.0, 0.1235], ["C", 0.6667, 0.1667, 0.1235], ["C", 0.8333, 0.5, 0.1235], ["C", 0.0, 0.8333, 0.1235], ["C", 0.0, 0.3333, 0.1235], ["Si", 0.1667, 0.6667, 0.1647], ["Si", 0.3333, 0.0, 0.1647], ["Si", 0.1667, 0.1667, 0.1647], ["Si", 0.3333, 0.5, 0.1647], ["Si", 0.5, 0.8333, 0.1647], ["Si", 0.5, 0.3333, 0.1647], ["Si", 0.6667, 0.6667, 0.1647], ["Si", 0.8333, 0.0, 0.1647], ["Si", 0.6667, 0.1667, 0.1647], ["Si", 0.8333, 0.5, 0.1647], ["Si", 0.0, 0.8333, 0.1647], ["Si", 0.0, 0.3333, 0.1647], ["C", 1.0, 0.5, 0.1783], ["C", 0.1667, 0.8333, 0.1783], ["C", 0.0, 0.0, 0.1783], ["C", 0.1667, 0.3333, 0.1783], ["C", 0.3333, 0.6667, 0.1783], ["C", 0.3333, 0.1667, 0.1783], ["C", 0.5, 0.5, 0.1783], ["C", 0.6667, 0.8333, 0.1783], ["C", 0.5, 1.0, 0.1783], ["C", 0.6667, 0.3333, 0.1783], ["C", 0.8333, 0.6667, 0.1783], ["C", 0.8333, 0.1667, 0.1783], ["Si", 1.0, 0.5, 0.2195], ["Si", 0.1667, 0.8333, 0.2195], ["Si", 0.0, 0.0, 0.2195], ["Si", 0.1667, 0.3333, 0.2195], ["Si", 0.3333, 0.6667, 0.2195], ["Si", 0.3333, 0.1667, 0.2195], ["Si", 0.5, 0.5, 0.2195], ["Si", 0.6667, 0.8333, 0.2195], ["Si", 0.5, 1.0, 0.2195], ["Si", 0.6667, 0.3333, 0.2195], ["Si", 0.8333, 0.6667, 0.2195], ["Si", 0.8333, 0.1667, 0.2195], ["C", 0.1667, 0.6667, 0.2333], ["C", 0.3333, 0.0, 0.2333], ["C", 0.1667, 0.1667, 0.2333], ["C", 0.3333, 0.5, 0.2333], ["C", 0.5, 0.8333, 0.2333], ["C", 0.5, 0.3333, 0.2333], ["C", 0.6667, 0.6667, 0.2333], ["C", 0.8333, 0.0, 0.2333], ["C", 0.6667, 0.1667, 0.2333], ["C", 0.8333, 0.5, 0.2333], ["C", 0.0, 0.8333, 0.2333], ["C", 0.0, 0.3333, 0.2333], ["H", 0.1667, 0.6667, 0.2566], ["H", 0.3333, 0.0, 0.2566], ["H", 0.1667, 0.1667, 0.2566], ["H", 0.3333, 0.5, 0.2566], ["H", 0.5, 0.8333, 0.2566], ["H", 0.5, 0.3333, 0.2566], ["H", 0.6667, 0.6667, 0.2566], ["H", 0.8333, 0.0, 0.2566], ["H", 0.6667, 0.1667, 0.2566], ["H", 0.8333, 0.5, 0.2566], ["H", 0.0, 0.8333, 0.2566], ["H", 0.0, 0.3333, 0.2566], ["O", 0.8392, 0.3186, 0.9085], ["Mg", 0.0049, 0.3348, 0.9411], ["Y", 0.6038, 0.1251, 0.6677], ["O", 0.8372, 0.3781, 0.8024], ["Mg", 0.9028, 0.7694, 0.8253], ["O", 0.9784, 0.2044, 0.8444], ["O", 0.5405, 0.7599, 0.8519], ["Y", 0.9889, 0.7154, 0.7256], ["O", 0.3832, 0.0419, 0.6857], ["O", 0.8321, 0.6613, 0.632], ["O", 0.0048, 0.1781, 0.913], ["O", 0.4275, 0.1481, 0.7872], ["O", 0.4108, 0.3243, 0.7356], ["Mg", 0.7055, 0.769, 0.7781], ["Mg", 0.1695, 0.1784, 0.9386], ["Y", 0.2304, 0.9038, 0.7833], ["Mg", 0.995, 0.7449, 0.6575], ["O", 0.7255, 0.579, 0.8177], ["Mg", 0.6517, 0.8387, 0.8899], ["Mg", 0.7091, 0.9925, 0.7285], ["O", 0.337, 0.3379, 0.9189], ["Mg", 0.0078, 0.0584, 0.8255], ["O", 0.6694, 0.3387, 0.9646], ["O", 0.3317, 0.6715, 0.9639], ["O", 0.4102, 0.415, 0.8437], ["O", 0.1429, 0.0157, 0.7545], ["O", 0.0154, 0.6968, 0.9116], ["Mg", 0.4928, 0.8417, 0.9394], ["O", 0.2108, 0.7822, 0.7436], ["O", 0.4086, 0.858, 0.7895], ["Mg", 0.9674, 0.0531, 0.7664], ["Mg", 0.3363, 0.0137, 0.9386], ["Mg", 0.3635, 0.8946, 0.7149], ["O", 0.8312, 0.6758, 0.9626], ["Y", 0.1789, 0.5239, 0.6689], ["O", 0.9982, 0.5028, 0.9633], ["O", 0.825, 0.1648, 0.633], ["O", 0.595, 0.2661, 0.8613], ["O", 0.3391, 0.678, 0.6332], ["Mg", 0.6588, 0.6744, 0.9375], ["Mg", 0.8794, 0.3574, 0.646], ["Mg", 0.2651, 0.353, 0.7135], ["O", 0.9456, 0.3223, 0.6828], ["O", 0.8309, 0.1379, 0.7717], ["O", 0.025, 0.9293, 0.8538], ["Mg", 0.127, 0.6246, 0.8264], ["Y", 0.3528, 0.6627, 0.7639], ["Mg", 0.5665, 0.0584, 0.7778], ["Y", 0.2047, 0.3813, 0.8267], ["O", 0.9208, 0.0463, 0.7224], ["O", 0.4925, 0.9992, 0.9646], ["O", 0.6683, 0.83, 0.6329], ["Y", 0.6111, 0.3084, 0.8182], ["O", 0.644, 0.5063, 0.9136], ["O", 0.5013, 0.5109, 0.9647], ["Y", 0.6823, 0.5017, 0.6632], ["Mg", 0.4937, 0.3362, 0.9453], ["Y", 0.5422, 0.7371, 0.6709], ["O", 0.5074, 0.4953, 0.6339], ["O", 0.1707, 0.8508, 0.6335], ["Mg", 0.8558, 0.56, 0.7849], ["O", 0.037, 0.7214, 0.8045], ["O", 0.8241, 0.8587, 0.9111], ["O", 0.1657, 0.3364, 0.9648], ["O", 0.6219, 0.0884, 0.8201], ["Mg", 0.1656, 0.6714, 0.9398], ["O", 0.1753, 0.5243, 0.7959], ["Mg", 0.0947, 0.0368, 0.7151], ["Mg", 0.8263, 0.1915, 0.8156], ["Mg", 0.0133, 0.3344, 0.8848], ["Mg", 0.2979, 0.2122, 0.7706], ["O", 0.6883, 0.329, 0.6334], ["O", 0.4936, 0.9943, 0.6311], ["O", 0.5879, 0.7809, 0.7416], ["O", 0.546, 0.0534, 0.7347], ["O", 0.0293, 0.5312, 0.6317], ["O", 0.139, 0.4968, 0.8563], ["Mg", 0.32, 0.3395, 0.6533], ["Mg", 0.997, 0.8441, 0.9399], ["O", 0.1646, 0.5022, 0.9156], ["Y", 0.831, 0.5017, 0.9284], ["O", 0.5025, 0.6042, 0.7862], ["O", 0.9971, 0.0078, 0.9634], ["O", 0.1787, 0.1885, 0.6854], ["O", 0.8746, 0.9075, 0.7994], ["Mg", 0.4789, 0.8858, 0.8305], ["O", 0.6527, 0.0052, 0.9118], ["O", 0.7948, 0.6656, 0.7549], ["O", 0.1656, 0.8393, 0.9634], ["O", 0.3186, 0.8309, 0.9126], ["O", 0.0109, 0.0073, 0.6356], ["O", 0.6651, 0.8425, 0.9633], ["O", 0.6496, 0.322, 0.6948], ["O", 0.0672, 0.8803, 0.6902], ["Mg", 0.8289, 0.0145, 0.9379], ["O", 0.6824, 0.985, 0.6849], ["O", 0.1611, 0.3492, 0.6341], ["O", 0.4944, 0.6834, 0.9142], ["O", 0.9143, 0.4919, 0.7446], ["O", 0.1574, 0.0082, 0.9136], ["O", 0.9168, 0.5806, 0.6848], ["O", 0.3571, 0.4932, 0.6826], ["Mg", 0.6472, 0.1694, 0.89], ["Y", 0.4779, 0.3519, 0.8854], ["Mg", 0.5543, 0.6026, 0.828], ["Mg", 0.658, 0.1632, 0.9442], ["Mg", 0.3306, 0.8466, 0.6517], ["Y", 0.5837, 0.5676, 0.7346], ["O", 0.327, 0.1647, 0.965], ["Mg", 0.996, 0.0169, 0.8908], ["Y", 0.165, 0.86, 0.8824], ["O", 0.8315, 0.1722, 0.964], ["Y", 0.9242, 0.0991, 0.6709], ["Y", 0.004, 0.3734, 0.765], ["O", 0.2015, 0.4566, 0.738], ["O", 0.339, 0.1835, 0.6336], ["O", 0.1336, 0.2062, 0.7936], ["Mg", 0.2074, 0.0371, 0.6614], ["Mg", 0.3316, 0.5011, 0.9393], ["O", 0.6635, 0.646, 0.6925], ["Mg", 0.4864, 0.1967, 0.7204], ["Mg", 0.8504, 0.403, 0.707], ["O", 0.5094, 0.1847, 0.9179], ["O", 0.2789, 0.8002, 0.8485], ["Y", 0.3224, 0.6598, 0.8834], ["O", 0.3347, 0.7475, 0.6865]]}, "structure_after_r2scan": {"lattice_angstrom": [[9.228, 5.328, 0.0], [-9.228, 5.328, 0.0], [0.0, 0.0, 45.876]], "sites_fractional": [["Si", 0.0081, 0.5077, 0.5961], ["Si", 0.1674, 0.8359, 0.5963], ["Si", 0.0012, 0.0006, 0.599], ["Si", 0.1651, 0.3338, 0.5977], ["Si", 0.3377, 0.6666, 0.5973], ["Si", 0.335, 0.167, 0.5978], ["Si", 0.5021, 0.4987, 0.598], ["Si", 0.6685, 0.8321, 0.5988], ["Si", 0.4977, 0.995, 0.5951], ["Si", 0.6695, 0.3301, 0.5966], ["Si", 0.8321, 0.6647, 0.597], ["Si", 0.8305, 0.1625, 0.597], ["C", 0.1725, 0.6713, 0.5832], ["C", 0.333, 0.001, 0.5831], ["C", 0.1674, 0.1674, 0.5844], ["C", 0.3345, 0.4985, 0.5842], ["C", 0.5025, 0.8311, 0.5832], ["C", 0.5029, 0.3326, 0.5842], ["C", 0.6666, 0.6654, 0.584], ["C", 0.8349, 0.9991, 0.5844], ["C", 0.6656, 0.1635, 0.5831], ["C", 0.8357, 0.4994, 0.5836], ["C", 0.9993, 0.8332, 0.5841], ["C", 0.9988, 0.3338, 0.5842], ["Si", 0.168, 0.6677, 0.5422], ["Si", 0.3328, 0.0003, 0.5422], ["Si", 0.1666, 0.1667, 0.543], ["Si", 0.3338, 0.4998, 0.5428], ["Si", 0.5006, 0.8324, 0.5424], ["Si", 0.5004, 0.3332, 0.5427], ["Si", 0.6663, 0.6664, 0.5428], ["Si", 0.8336, 0.9995, 0.543], ["Si", 0.6665, 0.1661, 0.5421], ["Si", 0.8335, 0.4997, 0.5424], ["Si", 0.9996, 0.8336, 0.5427], ["Si", 0.9996, 0.3331, 0.5426], ["C", 0.1667, 0.5, 0.5289], ["C", 0.3333, 0.8333, 0.5289], ["C", 0.1667, 1.0, 0.5289], ["C", 0.3333, 0.3333, 0.5289], ["C", 0.5, 0.6667, 0.5289], ["C", 0.5, 0.1667, 0.5289], ["C", 0.6667, 0.5, 0.5289], ["C", 0.8333, 0.8333, 0.5289], ["C", 0.6667, 1.0, 0.5289], ["C", 0.8333, 0.3333, 0.5289], ["C", 0.0, 0.6667, 0.5289], ["C", 0.0, 0.1667, 0.5289], ["Si", 0.1667, 0.5, 0.4876], ["Si", 0.3333, 0.8333, 0.4876], ["Si", 0.1667, 1.0, 0.4876], ["Si", 0.3333, 0.3333, 0.4876], ["Si", 0.5, 0.6667, 0.4876], ["Si", 0.5, 0.1667, 0.4876], ["Si", 0.6667, 0.5, 0.4876], ["Si", 0.8333, 0.8333, 0.4876], ["Si", 0.6667, 1.0, 0.4876], ["Si", 0.8333, 0.3333, 0.4876], ["Si", 0.0, 0.6667, 0.4876], ["Si", 0.0, 0.1667, 0.4876], ["C", 0.1667, 0.6667, 0.4738], ["C", 0.3333, 0.0, 0.4738], ["C", 0.1667, 0.1667, 0.4738], ["C", 0.3333, 0.5, 0.4738], ["C", 0.5, 0.8333, 0.4738], ["C", 0.5, 0.3333, 0.4738], ["C", 0.6667, 0.6667, 0.4738], ["C", 0.8333, 0.0, 0.4738], ["C", 0.6667, 0.1667, 0.4738], ["C", 0.8333, 0.5, 0.4738], ["C", 0.0, 0.8333, 0.4738], ["C", 0.0, 0.3333, 0.4738], ["Si", 0.1667, 0.6667, 0.4327], ["Si", 0.3333, 0.0, 0.4327], ["Si", 0.1667, 0.1667, 0.4327], ["Si", 0.3333, 0.5, 0.4327], ["Si", 0.5, 0.8333, 0.4327], ["Si", 0.5, 0.3333, 0.4327], ["Si", 0.6667, 0.6667, 0.4327], ["Si", 0.8333, 0.0, 0.4327], ["Si", 0.6667, 0.1667, 0.4327], ["Si", 0.8333, 0.5, 0.4327], ["Si", 0.0, 0.8333, 0.4327], ["Si", 0.0, 0.3333, 0.4327], ["C", 1.0, 0.5, 0.4191], ["C", 0.1667, 0.8333, 0.4191], ["C", 0.0, 0.0, 0.4191], ["C", 0.1667, 0.3333, 0.4191], ["C", 0.3333, 0.6667, 0.4191], ["C", 0.3333, 0.1667, 0.4191], ["C", 0.5, 0.5, 0.4191], ["C", 0.6667, 0.8333, 0.4191], ["C", 0.5, 1.0, 0.4191], ["C", 0.6667, 0.3333, 0.4191], ["C", 0.8333, 0.6667, 0.4191], ["C", 0.8333, 0.1667, 0.4191], ["Si", 1.0, 0.5, 0.3778], ["Si", 0.1667, 0.8333, 0.3778], ["Si", 0.0, 0.0, 0.3778], ["Si", 0.1667, 0.3333, 0.3778], ["Si", 0.3333, 0.6667, 0.3778], ["Si", 0.3333, 0.1667, 0.3778], ["Si", 0.5, 0.5, 0.3778], ["Si", 0.6667, 0.8333, 0.3778], ["Si", 0.5, 1.0, 0.3778], ["Si", 0.6667, 0.3333, 0.3778], ["Si", 0.8333, 0.6667, 0.3778], ["Si", 0.8333, 0.1667, 0.3778], ["C", 0.1667, 0.6667, 0.3641], ["C", 0.3333, 0.0, 0.3641], ["C", 0.1667, 0.1667, 0.3641], ["C", 0.3333, 0.5, 0.3641], ["C", 0.5, 0.8333, 0.3641], ["C", 0.5, 0.3333, 0.3641], ["C", 0.6667, 0.6667, 0.3641], ["C", 0.8333, 0.0, 0.3641], ["C", 0.6667, 0.1667, 0.3641], ["C", 0.8333, 0.5, 0.3641], ["C", 0.0, 0.8333, 0.3641], ["C", 0.0, 0.3333, 0.3641], ["H", 0.1667, 0.6667, 0.3407], ["H", 0.3333, 0.0, 0.3407], ["H", 0.1667, 0.1667, 0.3407], ["H", 0.3333, 0.5, 0.3407], ["H", 0.5, 0.8333, 0.3407], ["H", 0.5, 0.3333, 0.3407], ["H", 0.6667, 0.6667, 0.3407], ["H", 0.8333, 0.0, 0.3407], ["H", 0.6667, 0.1667, 0.3407], ["H", 0.8333, 0.5, 0.3407], ["H", 0.0, 0.8333, 0.3407], ["H", 0.0, 0.3333, 0.3407], ["Si", 0.9982, 0.4999, 0.9999], ["Si", 0.165, 0.8337, 0.9997], ["Si", 0.9982, 0.0007, 0.9995], ["Si", 0.1659, 0.3328, 0.0006], ["Si", 0.3317, 0.6665, 0.0001], ["Si", 0.3301, 0.1648, 0.0007], ["Si", 0.499, 0.502, 0.0006], ["Si", 0.6651, 0.8343, 0.9995], ["Si", 0.4965, 0.9982, 0.0006], ["Si", 0.6665, 0.3342, 0.0006], ["Si", 0.8315, 0.6676, 0.9991], ["Si", 0.832, 0.1661, 0.0004], ["C", 0.1649, 0.6667, 0.0134], ["C", 0.3313, 0.9991, 0.014], ["C", 0.1646, 0.1659, 0.014], ["C", 0.332, 0.5003, 0.0139], ["C", 0.4987, 0.833, 0.0137], ["C", 0.4987, 0.3335, 0.0135], ["C", 0.6664, 0.6683, 0.0134], ["C", 0.8319, 0.9999, 0.0135], ["C", 0.665, 0.1661, 0.0136], ["C", 0.8326, 0.5015, 0.0134], ["C", 0.9983, 0.8336, 0.0131], ["C", 0.9986, 0.3335, 0.0136], ["Si", 0.1663, 0.6666, 0.0547], ["Si", 0.3328, 0.9995, 0.055], ["Si", 0.1661, 0.1662, 0.0549], ["Si", 0.3331, 0.5001, 0.0549], ["Si", 0.4998, 0.8331, 0.0548], ["Si", 0.4997, 0.3333, 0.0548], ["Si", 0.6669, 0.6672, 0.0547], ["Si", 0.8331, 0.9998, 0.0547], ["Si", 0.6663, 0.1664, 0.0549], ["Si", 0.8333, 0.5006, 0.0547], ["Si", 0.9996, 0.8333, 0.0545], ["Si", 0.9997, 0.3333, 0.0548], ["C", 0.1667, 0.5, 0.0685], ["C", 0.3333, 0.8333, 0.0685], ["C", 0.1667, 1.0, 0.0685], ["C", 0.3333, 0.3333, 0.0685], ["C", 0.5, 0.6667, 0.0685], ["C", 0.5, 0.1667, 0.0685], ["C", 0.6667, 0.5, 0.0685], ["C", 0.8333, 0.8333, 0.0685], ["C", 0.6667, 1.0, 0.0685], ["C", 0.8333, 0.3333, 0.0685], ["C", 0.0, 0.6667, 0.0685], ["C", 0.0, 0.1667, 0.0685], ["Si", 0.1667, 0.5, 0.1098], ["Si", 0.3333, 0.8333, 0.1098], ["Si", 0.1667, 1.0, 0.1098], ["Si", 0.3333, 0.3333, 0.1098], ["Si", 0.5, 0.6667, 0.1098], ["Si", 0.5, 0.1667, 0.1098], ["Si", 0.6667, 0.5, 0.1098], ["Si", 0.8333, 0.8333, 0.1098], ["Si", 0.6667, 1.0, 0.1098], ["Si", 0.8333, 0.3333, 0.1098], ["Si", 0.0, 0.6667, 0.1098], ["Si", 0.0, 0.1667, 0.1098], ["C", 0.1667, 0.6667, 0.1235], ["C", 0.3333, 0.0, 0.1235], ["C", 0.1667, 0.1667, 0.1235], ["C", 0.3333, 0.5, 0.1235], ["C", 0.5, 0.8333, 0.1235], ["C", 0.5, 0.3333, 0.1235], ["C", 0.6667, 0.6667, 0.1235], ["C", 0.8333, 0.0, 0.1235], ["C", 0.6667, 0.1667, 0.1235], ["C", 0.8333, 0.5, 0.1235], ["C", 0.0, 0.8333, 0.1235], ["C", 0.0, 0.3333, 0.1235], ["Si", 0.1667, 0.6667, 0.1647], ["Si", 0.3333, 0.0, 0.1647], ["Si", 0.1667, 0.1667, 0.1647], ["Si", 0.3333, 0.5, 0.1647], ["Si", 0.5, 0.8333, 0.1647], ["Si", 0.5, 0.3333, 0.1647], ["Si", 0.6667, 0.6667, 0.1647], ["Si", 0.8333, 0.0, 0.1647], ["Si", 0.6667, 0.1667, 0.1647], ["Si", 0.8333, 0.5, 0.1647], ["Si", 0.0, 0.8333, 0.1647], ["Si", 0.0, 0.3333, 0.1647], ["C", 1.0, 0.5, 0.1783], ["C", 0.1667, 0.8333, 0.1783], ["C", 0.0, 0.0, 0.1783], ["C", 0.1667, 0.3333, 0.1783], ["C", 0.3333, 0.6667, 0.1783], ["C", 0.3333, 0.1667, 0.1783], ["C", 0.5, 0.5, 0.1783], ["C", 0.6667, 0.8333, 0.1783], ["C", 0.5, 1.0, 0.1783], ["C", 0.6667, 0.3333, 0.1783], ["C", 0.8333, 0.6667, 0.1783], ["C", 0.8333, 0.1667, 0.1783], ["Si", 1.0, 0.5, 0.2195], ["Si", 0.1667, 0.8333, 0.2195], ["Si", 0.0, 0.0, 0.2195], ["Si", 0.1667, 0.3333, 0.2195], ["Si", 0.3333, 0.6667, 0.2195], ["Si", 0.3333, 0.1667, 0.2195], ["Si", 0.5, 0.5, 0.2195], ["Si", 0.6667, 0.8333, 0.2195], ["Si", 0.5, 1.0, 0.2195], ["Si", 0.6667, 0.3333, 0.2195], ["Si", 0.8333, 0.6667, 0.2195], ["Si", 0.8333, 0.1667, 0.2195], ["C", 0.1667, 0.6667, 0.2333], ["C", 0.3333, 0.0, 0.2333], ["C", 0.1667, 0.1667, 0.2333], ["C", 0.3333, 0.5, 0.2333], ["C", 0.5, 0.8333, 0.2333], ["C", 0.5, 0.3333, 0.2333], ["C", 0.6667, 0.6667, 0.2333], ["C", 0.8333, 0.0, 0.2333], ["C", 0.6667, 0.1667, 0.2333], ["C", 0.8333, 0.5, 0.2333], ["C", 0.0, 0.8333, 0.2333], ["C", 0.0, 0.3333, 0.2333], ["H", 0.1667, 0.6667, 0.2566], ["H", 0.3333, 0.0, 0.2566], ["H", 0.1667, 0.1667, 0.2566], ["H", 0.3333, 0.5, 0.2566], ["H", 0.5, 0.8333, 0.2566], ["H", 0.5, 0.3333, 0.2566], ["H", 0.6667, 0.6667, 0.2566], ["H", 0.8333, 0.0, 0.2566], ["H", 0.6667, 0.1667, 0.2566], ["H", 0.8333, 0.5, 0.2566], ["H", 0.0, 0.8333, 0.2566], ["H", 0.0, 0.3333, 0.2566], ["O", 0.8359, 0.3087, 0.9099], ["Mg", 0.0038, 0.3289, 0.9421], ["Y", 0.5957, 0.116, 0.6654], ["O", 0.8175, 0.3503, 0.8021], ["Mg", 0.909, 0.7462, 0.8273], ["O", 0.9662, 0.1772, 0.8454], ["O", 0.5337, 0.7409, 0.8521], ["Y", 0.982, 0.6857, 0.7234], ["O", 0.3789, 0.0144, 0.6857], ["O", 0.8293, 0.6525, 0.6326], ["O", 0.0035, 0.169, 0.9135], ["O", 0.4097, 0.1205, 0.7881], ["O", 0.4045, 0.3021, 0.7354], ["Mg", 0.7234, 0.7054, 0.784], ["Mg", 0.1689, 0.1724, 0.9386], ["Y", 0.2151, 0.8796, 0.7821], ["Mg", 0.9979, 0.705, 0.6555], ["O", 0.7207, 0.5727, 0.8161], ["Mg", 0.6487, 0.8276, 0.89], ["Mg", 0.6835, 0.9572, 0.7266], ["O", 0.3359, 0.3327, 0.918], ["Mg", 0.9967, 0.0333, 0.8251], ["O", 0.6671, 0.3331, 0.9646], ["O", 0.3311, 0.6668, 0.9643], ["O", 0.4099, 0.3924, 0.8417], ["O", 0.132, 0.9927, 0.7525], ["O", 0.0143, 0.6892, 0.9124], ["Mg", 0.4917, 0.8359, 0.9397], ["O", 0.2038, 0.7571, 0.7434], ["O", 0.3903, 0.8302, 0.7907], ["Mg", 0.9547, 0.02, 0.7661], ["Mg", 0.3352, 0.0076, 0.939], ["Mg", 0.3695, 0.8671, 0.7153], ["O", 0.8302, 0.6705, 0.9629], ["Y", 0.1751, 0.5028, 0.668], ["O", 0.9969, 0.498, 0.9638], ["O", 0.8208, 0.164, 0.6331], ["O", 0.6067, 0.2676, 0.8615], ["O", 0.3385, 0.6689, 0.6333], ["Mg", 0.6579, 0.6681, 0.9383], ["Mg", 0.8732, 0.3563, 0.6484], ["Mg", 0.2526, 0.321, 0.7133], ["O", 0.9402, 0.3009, 0.6835], ["O", 0.8384, 0.1155, 0.7762], ["O", 0.0232, 0.9122, 0.8545], ["Mg", 0.1306, 0.605, 0.8268], ["Y", 0.3364, 0.6395, 0.7627], ["Mg", 0.5452, 0.0319, 0.7793], ["Y", 0.1948, 0.3506, 0.8278], ["O", 0.8941, 0.0072, 0.7227], ["O", 0.4933, 0.9962, 0.9645], ["O", 0.67, 0.8297, 0.634], ["Y", 0.5963, 0.2869, 0.818], ["O", 0.6437, 0.4993, 0.9142], ["O", 0.4995, 0.5046, 0.9649], ["Y", 0.6748, 0.492, 0.6631], ["Mg", 0.4929, 0.3313, 0.9452], ["Y", 0.5307, 0.7212, 0.6714], ["O", 0.5017, 0.4882, 0.6341], ["O", 0.1673, 0.8419, 0.6328], ["Mg", 0.857, 0.5311, 0.783], ["O", 0.0315, 0.6909, 0.8049], ["O", 0.822, 0.8498, 0.9114], ["O", 0.1657, 0.3311, 0.965], ["O", 0.6061, 0.0664, 0.8213], ["Mg", 0.165, 0.6658, 0.9408], ["O", 0.1685, 0.4945, 0.7972], ["Mg", 0.0698, 0.0018, 0.7132], ["Mg", 0.8121, 0.1686, 0.8169], ["Mg", 0.0088, 0.3213, 0.886], ["Mg", 0.2862, 0.1876, 0.7695], ["O", 0.6835, 0.324, 0.6332], ["O", 0.4835, 0.9815, 0.6304], ["O", 0.5193, 0.7428, 0.7293], ["O", 0.5401, 0.0349, 0.7368], ["O", 0.0253, 0.5263, 0.6323], ["O", 0.1383, 0.4747, 0.8571], ["Mg", 0.3142, 0.322, 0.6531], ["Mg", 0.9961, 0.8383, 0.9404], ["O", 0.161, 0.4943, 0.9167], ["Y", 0.8307, 0.4953, 0.9292], ["O", 0.5115, 0.6034, 0.7829], ["O", 0.9963, 0.0025, 0.9636], ["O", 0.16, 0.1605, 0.6851], ["O", 0.8828, 0.8763, 0.7991], ["Mg", 0.4672, 0.8633, 0.8309], ["O", 0.6511, 0.9965, 0.9116], ["O", 0.7826, 0.6274, 0.7523], ["O", 0.165, 0.8352, 0.9638], ["O", 0.3181, 0.8232, 0.9133], ["O", 0.0076, 0.0041, 0.6348], ["O", 0.664, 0.8376, 0.9635], ["O", 0.6382, 0.3034, 0.6946], ["O", 0.0532, 0.8482, 0.6882], ["Mg", 0.8278, 0.0075, 0.9383], ["O", 0.6652, 0.9716, 0.684], ["O", 0.1625, 0.3415, 0.6336], ["O", 0.4928, 0.6754, 0.9148], ["O", 0.9175, 0.4664, 0.7447], ["O", 0.1561, 0.0011, 0.9137], ["O", 0.9051, 0.545, 0.6838], ["O", 0.3531, 0.4697, 0.684], ["Mg", 0.6471, 0.1607, 0.8898], ["Y", 0.4818, 0.3454, 0.8855], ["Mg", 0.5411, 0.5868, 0.8271], ["Mg", 0.6589, 0.1594, 0.9439], ["Mg", 0.3244, 0.8377, 0.6528], ["Y", 0.5607, 0.5535, 0.7326], ["O", 0.3271, 0.1613, 0.965], ["Mg", 0.9928, 0.0066, 0.8908], ["Y", 0.1648, 0.8498, 0.8834], ["O", 0.8303, 0.1666, 0.9643], ["Y", 0.9037, 0.076, 0.6692], ["Y", 0.9996, 0.3417, 0.766], ["O", 0.1965, 0.4207, 0.7404], ["O", 0.3344, 0.1693, 0.6337], ["O", 0.1296, 0.1788, 0.7947], ["Mg", 0.1833, 0.0132, 0.6587], ["Mg", 0.3305, 0.4944, 0.9401], ["O", 0.6628, 0.6387, 0.6922], ["Mg", 0.4742, 0.1704, 0.7194], ["Mg", 0.8361, 0.3713, 0.7082], ["O", 0.5068, 0.1776, 0.9172], ["O", 0.2713, 0.7782, 0.8502], ["Y", 0.3173, 0.6453, 0.8846], ["O", 0.3085, 0.7182, 0.6857]]}, "definitions": "The barrier for holes is the channel's valence edge less the insulator's, and that for electrons is the insulator's conduction edge less the channel's. By our own rule, the glass's valence edge passes over one filled level for every 20 anions, which in oxides usually puts it 0.2 to 0.7 eV under the highest, and with nitrogen can put it further. Its conduction edge passes over up to as many empty levels that are spread over fewer than ten atoms.", "run_times": ["r²SCAN and HSE06 on the channel's crystal (8 atoms): 8 s on 16 vCPUs (Intel Xeon).", "melt, quench and vibrations of the glass with PET-MAD, 6 runs (116 atoms): 1,567 to 2,259 s each on 4 vCPUs (AMD EPYC).", "r²SCAN relaxation of the glass in the DFT code, 6 runs (116 atoms): 139 to 597 s each on 16 vCPUs (AMD EPYC, Intel Xeon).", "levels of the glass in the DFT code, once with HSE06 and twice with dielectric-dependent PBE0, 6 runs (116 atoms): 293 to 658 s each on 16 vCPUs (AMD EPYC, Intel Xeon).", "melt and quench of the insulator on the channel with PET-MAD, 10 runs (294 atoms): 910 to 2,011 s each on 16 vCPUs (AMD EPYC, Intel Xeon).", "r²SCAN relaxation of the stack in the DFT code, 10 runs (390 atoms): 191 to 438 s each on 16 vCPUs (AMD EPYC, Intel Xeon)."]}